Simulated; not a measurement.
{"formula": "Au2RhIn", "space_group": "P4/mmm", "property": "relaxed structure and formation energy", "method": {"name": "r²SCAN", "program": "our DFT code", "known_error": "On alloys and other crystals with few anions or none in our tests, it missed measured formation enthalpies by 0.05 eV per atom and volumes by 1.5% on average. Its competing phases and elements may have used one too. Put on one zero, their energies agreed within 0.13 meV per atom in nine of ten, but about one magnetic run in fifty ended in another state."}, "notes": ["A learned potential took the relaxation's first steps, and DFT finished it. No distortion of lower symmetry was looked for, except any that an order of spins or orbitals brings, so the crystal may be unstable against one.", "The values with spin–orbit coupling rest on a further run, with no atom moved. All the others leave it out. In our tests on six compounds, our DFT code and VASP differed by 0.01 eV per atom on average in the coupling's effect on the formation energy.", "The hull is built from a list of measured and predicted phases of these elements, in the same method. Most of those were relaxed by a learned potential and then loosely by DFT, which in a few left the potential's cell as it was.", "In our tests the cohesive energies of 22 transition metals missed by 0.4 eV per atom on average, and a compound carries its elements' errors in proportion.", "The states at the Fermi level are averaged over about 0.1 eV.", "The formation energy is relative to fcc Au, fcc Rh and tetragonal In.", "Our list of phases has no other structure of this formula, so none was compared."], "values": {"formation_energy_eV_per_atom": -0.241, "energy_above_hull_meV_per_atom": 17, "cohesive_energy_eV_per_atom": 3.91, "band_gap_eV": 0.0, "states_at_fermi_level_per_eV_per_atom": 0.23, "unenhanced_sommerfeld_coefficient_mJ_per_K2_per_mol_of_atoms": 0.53, "density_g_per_cm3": 14.92, "volume_Å3_per_atom": 17.02, "magnetic_order": "none", "formation_energy_with_spin_orbit_eV_per_atom": -0.252, "band_gap_with_spin_orbit_eV": 0.0, "states_at_fermi_level_with_spin_orbit_per_eV_per_atom": 0.23, "dimensions_of_bonding": 3, "is_polar": false, "nearest_neighbours_Å": {"Au–Au": 2.82, "Rh–In": 2.82}, "neighbours": {"Au": "4 Au at 2.82 Å, 4 Rh at 2.93 Å and 4 In at 2.93 Å [cuboctahedron]", "Rh": "4 In at 2.82 Å and 8 Au at 2.93 Å [cuboctahedron]", "In": "4 Rh at 2.82 Å and 8 Au at 2.93 Å [cuboctahedron]"}, "shortest_distances_of_other_pairs_Å": {"Rh–Rh": 3.99, "In–In": 3.99}, "lowest_mixture_of_other_formulas": [{"formula": "RhIn", "space_group": "Pm-3m", "share_of_atoms": 0.5, "formation_energy_eV_per_atom": -0.515, "structure_is_from": "the Materials Project"}, {"formula": "Au", "share_of_atoms": 0.5}], "energy_above_that_mixture_meV_per_atom": 17}, "structure": {"cell": {"a": 3.987, "c": 4.281}, "sites": [["Au", "2e", 0, 0.5, 0.5], ["Rh", "1a", 0, 0, 0], ["In", "1c", 0.5, 0.5, 0]], "relaxed_in": "r²SCAN", "before_relaxation": {"source": "a calculated one from the Alexandria database", "space_group": "P4/mmm", "cell": {"a": 4.035, "c": 4.313}, "sites": [["Au", "2e", 0, 0.5, 0.5], ["Rh", "1a", 0, 0, 0], ["In", "1c", 0.5, 0.5, 0]]}}, "notes_on_the_results": {"notes": ["The relaxed crystal is itself among the listed phases, one from Alexandria.", "No lower state came from starting with parallel spins.", "Its electrons could fill whole bands, but these overlap the next by at least 1.20 eV."]}, "run_times": {"relaxation_and_ground_state": ["The learned potential PET-MAD, first guess at the structure, which DFT may not use (4 atoms): 11 s on 4 vCPUs (Intel Xeon).", "Our DFT code, r²SCAN single point, 4 runs (4 atoms): from 4 s (128 k-points, spin-polarised) to 5 s (490 k-points, spin-polarised, light settings) on 4 vCPUs (Intel Xeon), summing to 19 s.", "Our DFT code, r²SCAN relaxation (4 atoms, 588 k-points, 6 steps): 11 s on 4 vCPUs (Intel Xeon).", "Our DFT code, r²SCAN relaxation (4 atoms, 3,136 k-points, 4 steps): 6 s on 16 vCPUs (AMD EPYC).", "Our DFT code, r²SCAN single point with band energies (4 atoms, 600 k-points, bands at 273 k-points): 6 s on 4 vCPUs (AMD EPYC 9R45).", "Our DFT code, r²SCAN single point with density of states (4 atoms, 2,000 k-points): 13 s on 4 vCPUs (Intel Xeon).", "Our DFT code, r²SCAN+SOC single point with density of states (4 atoms, 2,000 k-points): 10 s on 16 vCPUs (AMD EPYC).", "Together these used 8.3 vCPU-minutes."]}}